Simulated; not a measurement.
{"formula": "Tb4MgIr", "space_group": "F-43m", "property": "electric field gradients and quadrupole couplings", "method": {"name": "r²SCAN", "program": "our DFT code", "known_error": "These runs use's own PAW data, which differ from the ground state's."}, "notes": ["The gradients are for atoms at rest. Vzz is the tensor's principal value of largest size. A coupling is the size of eQVzz/h, for the isotope's tabulated quadrupole moment Q (Stone, IAEA, INDC(NDS)-0833, 2021). A site's number counts its element's sites in the structure's order.", "Spin–orbit coupling is left out, which can move the gradients at and beside Ir. In our tests it moved some heavy elements' by next to nothing, and Bi's in Bi₂Se₃ by over half.", "In our tests on five metals of lanthanides with 4f in the core, each relaxed in both codes, our DFT code's and VASP's gradients at atoms other than the lanthanide and Pt differed by up to a quarter, and small ones and their asymmetries by more.", "Any hyperfine field from the 4f moments of Tb is left out.", "The remaining notes are on the crystal's structure and ground state.", "Tb is calculated as trivalent, with its 4f electrons held in the core, so their moment and levels are left out. Its PAW file is pslibrary's, regenerated with an added f projector that was set by agreement with VASP.", "The ground state's values with spin–orbit coupling are our DFT code's without it, plus the changes that VASP finds in r²SCAN, since our DFT code can't add it with our PAW files that hold 4f electrons in the core."], "caution": "Some of these results are doubtful; see the notes after them.", "structure": {"cell": {"a": 13.739}, "sites": [["Tb", "16e", 0.0959, 0.0959, 0.0959], ["Tb", "24f", 0.3124, 0, 0], ["Tb", "24g", 0.5621, 0.25, 0.25], ["Mg", "16e", 0.329, 0.329, 0.329], ["Ir", "16e", 0.8911, 0.8911, 0.8911]], "relaxed_in": "r²SCAN", "starting_structure": "a calculated one from the Materials Project"}, "values": {"sites": {"Tb1": {"Vzz_1e21_V_per_m2": null}, "Tb2": {"Vzz_1e21_V_per_m2": null}, "Tb3": {"Vzz_1e21_V_per_m2": null}, "Mg": {"Vzz_1e21_V_per_m2": -0.1, "asymmetry": 0.0, "isotope": "25Mg", "quadrupole_coupling_size_MHz": 0.464, "highest_NQR_line_MHz": 0.139}, "Ir": {"Vzz_1e21_V_per_m2": 28.4, "asymmetry": 0.0, "Vzz_axis": "along ⟨111⟩", "isotope": "191Ir", "quadrupole_coupling_size_MHz": 560, "highest_NQR_line_MHz": 280}}}, "ground_state": {"method": "r²SCAN", "program": "our DFT code", "energy_above_hull_meV_per_atom": null, "magnetic_order_without_4f_moments": "none"}, "notes_on_the_results": {"notes": ["In 10²¹ V/m², Vzz comes out as −1.88 (asymmetry 0.00) at Tb1, +1.51 (asymmetry 0.63) at Tb2 and −15.6 (asymmetry 0.07) at Tb3. That isn't given as a value, since the 4f electrons are frozen as a round shell, which leaves out their own gradient.", "Among the atoms of Ir, Vzz lies along 4 different directions.", "By Löwdin's projections in our DFT code, Ir's d orbitals hold 8.14 electrons, and dxy + dx²−y² − (dxz + dyz)/2 − dz² is −0.01, with z along the axis of Vzz. These counts move charge from anions to cations, so they compare only between sites with like neighbours, and to about 0.03 electron. A positive imbalance makes Vzz more positive, but uneven p orbitals, which aren't counted, often outweigh it.", "The gradient at Ir is less sure than the known error says.", "At Mg, a coarser mesh of k-points may change the gradient by up to a quarter, or by 0.04 × 10²¹ V/m² where it is small.", "The remaining notes are on the crystal's structure and ground state.", "We don't give the energy above the hull, which is in doubt."]}, "run_times": {"this_property": ["Our DFT code, r²SCAN single point with electric field gradients (24 atoms, 7×7×7 k-mesh): 2.0 min on 4 vCPUs (Intel Xeon).", "Our DFT code, r²SCAN single point with electric field gradients on a coarser k-mesh as a check (24 atoms, 5×5×5 k-mesh): 1.9 min on 4 vCPUs (Intel Xeon).", "Our DFT code, r²SCAN single point (24 atoms, 5×5×5 k-mesh): 55 s on 4 vCPUs (AMD EPYC).", "Together these used 19 vCPU-minutes."]}}